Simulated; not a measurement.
{"formula": "CaHBr", "space_group": "P4/nmm", "property": "electric field gradients and quadrupole couplings", "method": {"name": "r²SCAN+rVV10", "program": "dft", "known_error": "In our tests on 74 crystals, 83 quadrupole couplings of various elements lay typically 10% from the measured ones, and within 25% four times in five, though small ones can be far off."}, "notes": ["The gradients are for atoms at rest. Vzz is the tensor's principal value of largest size. A coupling is the size of eQVzz/h, for the isotope's tabulated quadrupole moment Q (Stone, IAEA, INDC(NDS)-0833, 2021).", "Our tests had no ²H.", "The remaining notes are on the crystal's structure and ground state.", "The gap in r²SCAN+rVV10 is typically 20 to 30% too narrow, by our tests."], "structure": {"origin_choice": 2, "cell": {"a": 3.834, "c": 7.868}, "sites": [["Ca", "2c", 0.25, 0.25, 0.1638], ["H", "2a", 0.75, 0.25, 0], ["Br", "2c", 0.25, 0.25, 0.6699]], "relaxed_in": "r²SCAN+rVV10", "starting_structure": "a measured one from the Crystallography Open Database"}, "values": {"sites": {"Ca": {"Vzz_1e21_V_per_m2": 1.39, "asymmetry": 0.0, "isotope": "43Ca", "quadrupole_coupling_size_MHz": 1.37, "highest_NQR_line_MHz": 0.294}, "H": {"Vzz_1e21_V_per_m2": -0.007, "asymmetry": 0.0, "isotope": "2H", "quadrupole_coupling_size_MHz": 0.0005, "highest_NQR_line_MHz": 0.0003}, "Br": {"Vzz_1e21_V_per_m2": -3.89, "asymmetry": 0.0, "Vzz_axis": "along c", "isotope": "79Br", "quadrupole_coupling_size_MHz": 29.0, "highest_NQR_line_MHz": 14.5}}}, "ground_state": {"method": "r²SCAN+rVV10", "program": "dft", "energy_above_hull_meV_per_atom": 0, "magnetic_order": "none"}, "notes_on_the_results": {"notes": ["By Löwdin's projections, Br's p orbital along the axis of Vzz holds 1.84 electrons, and the two across it 1.81 each on average. These counts move charge from anions to cations, so they compare only between sites with like neighbours, and to about 0.03 electron. In our tests an imbalance of under 0.2 electron followed the gradient poorly."]}, "run_times": {"this_property": ["r²SCAN+rVV10 single point with electric field gradients (6 atoms, 384 k-points): 5 s on 4 vCPUs (AMD EPYC).", "r²SCAN+rVV10 single point (6 atoms, 384 k-points): 6 s on 4 vCPUs (AMD EPYC).", "Together these used 44 vCPU-seconds."]}}